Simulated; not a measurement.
{"formula": "Sr3Al2Ge2", "space_group": "Immm", "property": "electric field gradients and quadrupole couplings", "method": {"name": "r²SCAN", "program": "dft", "known_error": "In our tests on 74 crystals, 83 quadrupole couplings of various elements lay typically 10% from the measured ones, and within 25% four times in five, though small ones can be far off."}, "notes": ["The gradients are for atoms at rest. Vzz is the tensor's principal value of largest size. A coupling is the size of eQVzz/h, for the isotope's tabulated quadrupole moment Q (Stone, IAEA, INDC(NDS)-0833, 2021). A site's number counts its element's sites in the structure's order."], "caution": "Some of these results are doubtful; see the notes after them.", "structure": {"cell": {"a": 4.235, "b": 4.871, "c": 19.232}, "sites": [["Sr", "2a", 0, 0, 0], ["Sr", "4j", 0.5, 0, 0.1844], ["Al", "4i", 0, 0, 0.4335], ["Ge", "4j", 0.5, 0, 0.3595]], "relaxed_in": "r²SCAN", "starting_structure": "a calculated one from the Materials Project"}, "values": {"sites": {"Sr1": {"Vzz_1e21_V_per_m2": -4.02, "asymmetry": 0.52, "isotope": "87Sr", "quadrupole_coupling_size_MHz": 29.6, "highest_NQR_line_MHz": 4.83}, "Sr2": {"Vzz_1e21_V_per_m2": 0.09, "asymmetry": 0.72, "isotope": "87Sr", "quadrupole_coupling_size_MHz": 0.682, "highest_NQR_line_MHz": 0.109}, "Al": {"Vzz_1e21_V_per_m2": -1.2, "asymmetry": 0.34, "Vzz_axis": "along c (towards a neighbouring Al)", "isotope": "27Al", "quadrupole_coupling_size_MHz": 4.25, "highest_NQR_line_MHz": 1.25}, "Ge": {"Vzz_1e21_V_per_m2": -1.66, "asymmetry": 0.13, "isotope": "73Ge", "quadrupole_coupling_size_MHz": 7.86, "highest_NQR_line_MHz": 1.31}}}, "ground_state": {"method": "r²SCAN", "program": "dft", "energy_above_hull_meV_per_atom": 0, "magnetic_order": "none"}, "notes_on_the_results": {"notes": ["By Löwdin's projections, Al's p orbital along the axis of Vzz holds 0.75 electrons, and the two across it 0.74 each on average. These counts move charge from anions to cations, so they compare only between sites with like neighbours, and to about 0.03 electron. So small an imbalance says little about the gradient.", "At Sr1, Sr2 and Ge, a coarser mesh of k-points may change the gradient by up to a quarter, or by 0.04 × 10²¹ V/m² where it is small."]}, "run_times": {"this_property": ["r²SCAN single point with electric field gradients, 2 runs (7 atoms): 5 s (1,125 k-points) and 9 s (2,160 k-points) on 16 vCPUs (AMD EPYC).", "r²SCAN single point (7 atoms, 480 k-points): 10 s on 4 vCPUs (AMD EPYC).", "Together these used 4.4 vCPU-minutes."]}}